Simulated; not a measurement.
{"formula": "NiPt5Te12", "space_group": "C2/m", "property": "relaxed structure and formation energy", "method": {"name": "r²SCAN+rVV10", "program": "our DFT code", "known_error": "On layered crystals in our tests, it missed measured formation enthalpies by 0.08 eV per atom and volumes by 1.9% on average. Its competing phases and elements may have used any of our builds. Put on one zero, their energies agreed within 0.13 meV per atom in nine of ten, but about one magnetic run in fifty ended in another state."}, "notes": ["A learned potential took the relaxation's first steps, and DFT finished it. No distortion of lower symmetry was looked for, except any that an order of spins or orbitals brings, so the crystal may be unstable against one.", "The values with spin–orbit coupling rest on a further run, with no atom moved and the spins started along c. All the others leave it out. In our tests on six compounds, our DFT code and VASP differed by 0.01 eV per atom on average in the coupling's effect on the formation energy.", "The hull is built from a list of measured and predicted phases of these elements, in the same method. Most of those were relaxed by a learned potential and then loosely by DFT, which in a few left the potential's cell as it was.", "In our tests the cohesive energies of 22 transition metals missed by 0.4 eV per atom on average, and a compound carries its elements' errors in proportion.", "The states at the Fermi level are averaged over about 0.1 eV.", "A label such as Pt1 counts that element's sites, in the structure's order.", "The formation energy is relative to ferromagnetic fcc Ni, fcc Pt and trigonal Te.", "Our list of phases has no other structure of this formula, so none was compared."], "caution": "Some of these results are doubtful; see the notes after them.", "values": {"formation_energy_eV_per_atom": -0.382, "energy_above_hull_meV_per_atom": 15, "cohesive_energy_eV_per_atom": 4.02, "band_gap_eV": 0.0, "states_at_fermi_level_per_eV_per_atom": 0.31, "unenhanced_sommerfeld_coefficient_mJ_per_K2_per_mol_of_atoms": 0.72, "density_g_per_cm3": 9.17, "volume_Å3_per_atom": 25.8, "magnetic_order": "antiferromagnetic", "kind_of_order_is_decided_in_this_method": false, "net_moment_μB_per_formula_unit": 0.0, "formation_energy_with_spin_orbit_eV_per_atom": -0.361, "band_gap_with_spin_orbit_eV": 0.0, "states_at_fermi_level_with_spin_orbit_per_eV_per_atom": 0.33, "dimensions_of_bonding": 2, "is_polar": false, "nearest_neighbours_Å": {"Ni–Te": 2.6, "Pt–Te": 2.67}, "neighbours": {"Ni": "6 Te (2 at 2.60 and 4 at 2.61 Å) [NiTe₆ octahedron, angles 85 to 95°]", "Pt1, Pt2 and Pt3": "6 Te at 2.67 to 2.69 Å [PtTe₆ octahedron, angles 81 to 97°]", "Te1 and Te3": "3 Pt at 2.67 to 2.69 Å", "Te2 and Te4": "1 Ni at 2.60 to 2.61 Å and 2 Pt at 2.69 Å"}, "shortest_distances_of_other_pairs_Å": {"Pt–Pt": 3.97, "Ni–Pt": 3.97}, "lowest_mixture_of_other_formulas": [{"formula": "PtTe2", "space_group": "P-3m1", "share_of_atoms": 0.833, "formation_energy_eV_per_atom": -0.427, "structure_is_from": "the Materials Project"}, {"formula": "NiTe2", "space_group": "P-3m1", "share_of_atoms": 0.167, "formation_energy_eV_per_atom": -0.245, "structure_is_from": "the Materials Project"}], "energy_above_that_mixture_meV_per_atom": 15}, "structure": {"cell": {"a": 6.877, "b": 11.907, "c": 11.574, "beta": 101.43}, "sites": [["Ni", "2a", 0, 0, 0], ["Pt", "2d", 0, 0.5, 0.5], ["Pt", "4g", 0, 0.3333, 0], ["Pt", "4h", 0, 0.1668, 0.5], ["Te", "4i", 0.1266, 0, 0.3782], ["Te", "4i", 0.2836, 0, 0.8806], ["Te", "8j", 0.1253, 0.3331, 0.3763], ["Te", "8j", 0.2016, 0.1619, 0.1195]], "relaxed_in": "r²SCAN+rVV10", "before_relaxation": {"source": "a calculated one from the Alexandria database", "space_group": "C2/m", "cell": {"a": 6.963, "b": 12.072, "c": 11.639, "beta": 101.26}, "sites": [["Ni", "2a", 0, 0, 0], ["Pt", "2d", 0, 0.5, 0.5], ["Pt", "4g", 0, 0.3334, 0], ["Pt", "4h", 0, 0.1668, 0.5], ["Te", "4i", 0.1272, 0, 0.3787], ["Te", "4i", 0.2839, 0, 0.882], ["Te", "8j", 0.1263, 0.3331, 0.3771], ["Te", "8j", 0.1997, 0.1615, 0.1184]]}}, "notes_on_the_results": {"notes": ["Through its 6 Te, Ni shares edges with 6 Pt. Through their 6 Te, Pt1 and Pt3 each share edges with 6 Pt. Through its 6 Te, Pt2 shares edges with 3 Ni and 3 Pt.", "The strongest bonds, judged by their lengths, form layers, and the shortest contact between those is Te–Te at 3.68 Å.", "The relaxed crystal is itself among the listed phases, one from Alexandria.", "The magnetic order is undecided, since the lowest states are too close to rank with confidence. DFT often gives a metal weak moments that the real one lacks, so this one's may not be real."]}, "run_times": {"relaxation_and_ground_state": ["The learned potential PET-OMat, first guess at the structure, which DFT may not use (18 atoms): 8 s on 4 vCPUs (Intel Xeon).", "Our DFT code, r²SCAN+rVV10 single point, 18 runs: from 8 s (18 atoms, 75 k-points, light settings) to 2.3 min (36 atoms, 54 k-points, spin-polarised, light settings) on 16 vCPUs, summing to 11 min.", "Our DFT code, r²SCAN+rVV10 relaxation, 5 runs (spin-polarised): from 70 s (18 atoms, 196 k-points, 5 steps) to 2.3 min (36 atoms, 98 k-points, 5 steps) on 16 vCPUs, summing to 9.0 min.", "Our DFT code, r²SCAN+rVV10 single point with band energies (36 atoms, 98 k-points, bands at 75 k-points, spin-polarised): 1.8 min on 16 vCPUs (AMD EPYC).", "Our DFT code, r²SCAN+rVV10 single point with density of states (36 atoms, 30 k-points, 240-point k-mesh for the density of states, spin-polarised): 1.9 min on 16 vCPUs (Intel Xeon).", "Our DFT code, r²SCAN+rVV10+SOC single point with density of states (36 atoms, 30 k-points, 240-point k-mesh for the density of states): 4.8 min on 16 vCPUs (AMD EPYC).", "Together these used 7.8 vCPU-hours."]}}